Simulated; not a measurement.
{"material": "amorphous Ge₉Se₈₁S₁₀", "family": "selector and phase-change alloys", "design": {"base": "Se", "second": "Ge", "second_percent": 9, "third": "S", "third_percent": 10, "fourth": null, "fourth_percent": 0}, "nominal_atomic_percent": {"Ge": 9.0, "S": 10.0, "Se": 81.0}, "method": "One cell of this glass, which learned potentials quenched from the melt and DFT then relaxed. One cell's values scatter about the glass's. The melts were cooled under a load, which was chosen to bring six trial glasses near their measured densities. So fast a quench leaves more disorder than a real glass has, and the composition may really crystallise or unmix. VASP then calculated the cells in r²SCAN+rVV10 at one k-point, without spin. A cell counts as relaxed if no force is over 0.15 eV/Å. A learned potential proposes how the ions follow a strain or a field, and directions in which it slides are pinned. That can leave one cell's modulus a fifth too high. The moduli are Voigt's averages, an upper bound. Neighbours are counted within 0.4 Å of the sum of their covalent radii but not across four-membered rings, and their means are over the atoms. The mean bond length averages each kind of bond's median. The formation energy is from the elements' crystals and molecules, whose runs had their own cutoff and k-meshes, with no correction. The electrons' responses are plain r²SCAN's. The spectrum is of independent electrons on a finer mesh, with the empty bands raised by HSE06's shift. Tauc's line is fitted where α is 100,000 to 400,000 per cm. The index is at 1550 nm, from that spectrum alone. The index leaves out the defects' absorption, below the Tauc gap or under 0.25 eV in r²SCAN. A nearly gapless cell's index can be a fifth from the others'.", "check_against_measurements": {"summary": "Against measurements on chalcogenide films and glasses, this method's mean error, and its root-mean-square error in a change, were: density 3% low and 4% (32 cases, and 1 with no value); Young's modulus 14% low and 20% (32 cases); index 7% high and 11% (18 cases); dielectric constant κ 4% high and 24% (8 cases, and 2 with no value); Tauc gap 22% low and 29% (27 cases). Over amorphous materials of all sorts, they were 1% high and 2% for 50 bond lengths, and 1% high and 13% for 53 coordination numbers. Between like materials the Tauc gap did no better than predicting no change. There were too few cases to judge dielectric constant κ. No formation energy or thermal conductivity was compared.", "properties": {"density": {"bar": "met", "least_change_taken_as_resolved": "10%"}, "Young's modulus": {"bar": "missed, with an error in a change of 20%, against a bar of 13% and 44% for predicting no change", "least_change_taken_as_resolved": "22%"}, "refractive index": {"bar": "missed, with an error in a change of 11%, against a bar of 3.5% and 22% for predicting no change", "least_change_taken_as_resolved": "13%"}, "mean bond length": {"bar": "missed, with an error in a change of 2.7% among films, against a bar of 2% and 22% for predicting no change", "least_change_taken_as_resolved": "4%"}, "mean coordination number": {"bar": "missed, with an error in a change of 13% (15% among films), against a bar of 10% and 69% for predicting no change", "least_change_taken_as_resolved": "17%"}}, "failed": {"Tauc gap, between like materials": "an error in a change of 29%, against a bar of 9% and 24% for predicting no change"}}, "atoms_in_the_cell": {"Ge": 9, "S": 10, "Se": 81}, "density_g_per_cm3": 4.007, "youngs_modulus_gpa": 10.487, "mean_coordination": 2.18, "mean_bond_length_angstrom": 2.341, "formation_energy_ev_per_atom": 0.007, "bulk_modulus_gpa": 10.394, "shear_modulus_gpa": 3.937, "failures": [], "structure_from_the_learned_potential": {"cubic_cell_side_angstrom": 14.534, "positions_angstrom": {"Ge": [[12.077, 8.194, 11.664], [11.731, 13.545, 1.555], [10.708, 7.678, 0.369], [4.956, 8.413, 10.962], [9.28, 4.498, 9.177], [10.347, 13.486, 13.469], [2.95, 1.644, 9.304], [2.65, 1.312, 12.367], [8.535, 9.686, 2.831]], "S": [[6.591, 9.143, 9.574], [11.433, 11.903, 0.054], [9.486, 6.062, 7.561], [13.986, 0.101, 5.609], [13.717, 3.26, 0.765], [11.11, 3.306, 9.544], [9.266, 14.439, 10.378], [11.756, 7.653, 9.514], [3.509, 11.996, 5.578], [7.0, 0.301, 4.248]], "Se": [[2.214, 1.567, 3.318], [13.954, 7.494, 8.997], [7.475, 10.701, 10.82], [7.859, 11.837, 2.11], [4.608, 1.463, 11.002], [7.674, 5.67, 6.284], [4.161, 11.59, 9.731], [3.495, 4.476, 5.03], [1.822, 7.217, 3.177], [8.296, 4.035, 12.495], [7.447, 3.08, 8.661], [3.037, 8.399, 6.222], [10.639, 9.193, 5.893], [6.922, 1.942, 0.488], [3.403, 12.922, 3.546], [5.784, 1.578, 5.55], [13.084, 10.298, 12.203], [8.068, 12.869, 13.027], [4.964, 9.278, 2.384], [4.892, 13.603, 13.851], [5.866, 3.905, 1.025], [2.555, 3.143, 13.887], [8.948, 1.331, 3.884], [5.62, 0.111, 1.272], [9.908, 4.102, 14.197], [11.936, 3.111, 2.122], [5.621, 0.269, 7.521], [0.331, 1.92, 4.855], [11.411, 2.439, 7.522], [2.244, 8.972, 14.391], [3.699, 10.323, 11.662], [0.026, 5.349, 9.774], [5.014, 5.036, 11.891], [1.001, 1.383, 10.651], [9.406, 13.52, 8.41], [6.057, 12.688, 10.391], [8.442, 9.678, 5.24], [13.127, 2.569, 13.371], [5.203, 5.709, 4.015], [0.078, 14.287, 7.748], [10.773, 9.08, 2.295], [6.95, 8.072, 1.994], [11.184, 12.763, 3.727], [4.453, 9.949, 0.203], [0.422, 10.624, 10.895], [13.056, 7.206, 0.258], [0.73, 12.012, 7.584], [13.979, 14.365, 1.275], [3.597, 6.946, 9.671], [9.727, 11.179, 8.665], [3.273, 14.527, 7.604], [12.354, 5.297, 3.034], [11.339, 11.188, 6.86], [6.803, 4.217, 3.229], [13.695, 10.882, 8.83], [14.506, 11.533, 2.968], [13.048, 6.255, 12.655], [9.234, 5.905, 0.999], [8.835, 5.817, 11.065], [14.114, 7.847, 3.627], [7.707, 11.026, 14.417], [2.57, 13.871, 13.688], [0.744, 4.135, 7.88], [10.731, 0.237, 4.901], [2.695, 4.792, 12.236], [5.278, 8.846, 5.969], [12.614, 4.066, 6.381], [2.136, 3.888, 3.177], [2.211, 11.37, 2.245], [14.368, 9.942, 4.677], [13.816, 0.174, 13.54], [10.074, 8.722, 12.845], [2.434, 8.639, 8.5], [10.228, 0.595, 0.641], [11.258, 14.347, 11.42], [6.223, 4.966, 7.979], [5.551, 7.115, 12.875], [3.026, 3.818, 8.32], [11.081, 5.25, 4.946], [5.472, 11.291, 6.108], [2.181, 6.898, 0.859]]}}, "structure_relaxed_by_dft": {"cubic_cell_side_angstrom": 14.51, "positions_angstrom": {"Ge": [[12.147, 8.077, 11.737], [11.717, 13.607, 1.462], [10.83, 7.644, 0.488], [4.836, 8.423, 10.988], [9.2, 4.54, 9.262], [10.418, 13.525, 13.291], [3.007, 1.594, 9.328], [2.674, 1.277, 12.391], [8.579, 9.737, 2.662]], "S": [[6.418, 9.145, 9.531], [11.432, 11.939, 14.491], [9.433, 6.141, 7.664], [13.88, 0.051, 5.582], [13.915, 3.285, 0.805], [11.113, 3.492, 9.744], [9.356, 0.202, 10.345], [11.749, 7.459, 9.612], [3.388, 11.975, 5.439], [6.871, 0.231, 4.245]], "Se": [[2.313, 1.523, 3.34], [13.914, 7.273, 9.051], [7.356, 10.708, 10.737], [7.821, 11.859, 1.911], [4.651, 1.416, 11.054], [7.725, 5.703, 6.281], [3.964, 11.678, 9.844], [3.602, 4.483, 5.038], [1.811, 7.228, 3.287], [8.257, 4.126, 12.64], [7.499, 3.025, 8.594], [2.985, 8.36, 6.263], [10.412, 9.357, 5.906], [6.707, 1.891, 0.301], [3.371, 12.82, 3.38], [5.872, 1.586, 5.662], [13.088, 10.235, 12.131], [8.132, 13.014, 12.792], [5.05, 9.161, 2.432], [4.798, 13.375, 13.861], [5.556, 3.712, 1.095], [2.646, 3.111, 13.928], [8.745, 1.209, 3.62], [5.624, 14.488, 1.226], [10.022, 4.227, 14.162], [12.113, 3.115, 2.142], [5.653, 0.166, 7.572], [0.368, 1.819, 4.844], [11.381, 2.365, 7.859], [2.272, 8.794, 14.371], [3.628, 10.338, 11.762], [0.072, 5.16, 9.834], [5.004, 5.08, 11.811], [1.035, 1.417, 10.652], [9.187, 13.733, 8.369], [5.939, 12.71, 10.391], [8.316, 9.981, 5.043], [13.279, 2.721, 13.361], [5.281, 5.684, 3.936], [14.505, 14.177, 7.7], [10.86, 9.163, 2.325], [7.058, 8.016, 1.908], [11.142, 12.825, 3.632], [4.431, 9.882, 0.289], [0.421, 10.453, 10.738], [13.182, 7.187, 0.381], [0.694, 11.915, 7.496], [13.994, 14.406, 1.24], [3.465, 6.936, 9.723], [9.637, 11.445, 8.58], [3.307, 14.429, 7.648], [12.525, 5.196, 3.268], [11.23, 11.358, 6.741], [6.79, 4.101, 3.139], [13.642, 10.724, 8.713], [14.429, 11.541, 2.841], [13.274, 6.236, 12.74], [9.418, 5.877, 1.229], [8.485, 5.863, 11.063], [14.083, 7.926, 3.645], [7.647, 11.155, 14.156], [2.502, 13.846, 13.753], [0.75, 3.971, 7.88], [10.654, 0.37, 4.69], [2.717, 4.798, 12.3], [5.214, 8.842, 5.914], [12.557, 3.823, 6.492], [2.156, 3.834, 3.252], [2.152, 11.272, 2.086], [14.333, 10.034, 4.632], [13.853, 0.279, 13.48], [10.127, 8.557, 12.924], [2.38, 8.671, 8.522], [10.303, 0.705, 0.456], [11.364, 14.432, 11.262], [6.225, 4.877, 7.868], [5.539, 7.129, 12.873], [3.054, 3.74, 8.275], [11.077, 5.074, 5.022], [5.32, 11.276, 6.092], [2.223, 6.792, 0.992]]}}, "run_times": ["melt and quench on a learned NEP in LAMMPS, and an anneal on PET-MAD-S 1.6, 6 runs (100 atoms): 1,220 to 1,337 s each on 4 vCPUs (AMD EPYC).", "r²SCAN+rVV10 relaxation in VASP, 6 runs (100 atoms): 725 to 4,110 s each on 16 vCPUs (AMD EPYC, Intel Xeon).", "r²SCAN response to a field in VASP, 4 runs (100 atoms): 2,512 to 3,212 s each on 16 vCPUs (AMD EPYC).", "r²SCAN+rVV10 force constants in VASP, 4 runs (100 atoms): 513 to 1,329 s each on 16 vCPUs (AMD EPYC, Intel Xeon).", "r²SCAN+rVV10 elastic constants in VASP, 6 runs (100 atoms): 918 to 1,626 s each on 16 vCPUs (AMD EPYC, Intel Xeon).", "HSE06 levels in VASP, 4 runs (100 atoms): 176 to 260 s each on 16 vCPUs (AMD EPYC, Intel Xeon).", "r²SCAN optical spectrum in VASP, 4 runs (100 atoms): 633 to 1,398 s each on 16 vCPUs (AMD EPYC, Intel Xeon)."]}